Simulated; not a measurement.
{"formula": "LiAgZn2F8", "space_group": "Cmmm", "property": "spin–orbit splittings at the band edges", "method": {"name": "r²SCAN with spin–orbit coupling", "program": "dft", "known_error": "In our tests on 11 semiconductors with no atom heavier than tellurium, r²SCAN's split-off energies were typically 5% under the measured ones (in Carrier and Wei, arXiv:cond-mat/0403409), while its gaps are usually too narrow, and its spin splittings have had only one test against measurement (Sakano et al., arXiv:1205.3005)."}, "notes": ["The bands, and so the gap, were made self-consistent with spin–orbit coupling, with no atom moved.", "The crystal has an inversion, which with time reversal keeps every level twofold, so no band's spins are split.", "Coordinates of k are in the reciprocal axes of the conventional cell."], "caution": "The crystal's structure or ground state is in some doubt; see the notes after the results.", "structure": {"cell": {"a": 6.814, "b": 7.24, "c": 6.011}, "sites": [["Li", "2a", 0, 0, 0], ["Ag", "2d", 0, 0, 0.5], ["Zn", "4l", 0, 0.5, 0.245], ["F", "4i", 0, 0.3159, 0], ["F", "4j", 0, 0.3266, 0.5], ["F", "8o", 0.1908, 0, 0.2547]], "relaxed_in": "r²SCAN", "starting_structure": "a calculated one from the Alexandria database"}, "values": {"r²SCAN_gap_without_the_coupling_eV": 0.18, "r²SCAN_gap_with_the_coupling_eV": 0.19, "valence_top_at": "near k = (0.01, 0.47, 0.5)", "conduction_bottom_at": "zone-boundary point k = (0, 0, 0.5)", "valence_spin_splitting_meV": 0, "valence_spin_splitting_coefficient_α_eV_Å": 0, "conduction_spin_splitting_meV": 0, "conduction_spin_splitting_coefficient_α_eV_Å": 0}, "ground_state": {"method": "r²SCAN", "program": "dft", "energy_above_hull_meV_per_atom": 54, "magnetic_order": "none"}, "notes_on_the_results": {"notes": ["Without the coupling, neither edge is a threefold level that lies clear of the other bands, so no split-off energy is given.", "The remaining notes are on the crystal's structure and ground state.", "In r²SCAN, a gap as narrow as this crystal's is often half the real one, or less."]}, "run_times": {"this_property": ["r²SCAN+SOC single point with band energies (12 atoms, 96 k-points, with a search for the band edges over many further k-points): 19 s on 16 vCPUs (Intel Xeon)."]}}